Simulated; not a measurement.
{"step": "Al(CH3CH(CH2)CH3)3* → Al(CH3CH(CH2)CH3)2* + CH3CH(CH2)CH3*", "covered_by": "(EtCp)*, 5 in the cell, or 3.0 a nm²", "abbreviations": {"CH3CH(CH2)CH3": "isobutyl, C4H9", "EtCp": "ethylcyclopentadienyl, C7H9"}, "face": "NiAl(110)", "about": "Part of a network of reactions for the thermal atomic layer deposition of NiAl on itself. The slab was cut from the crystal at rev-vdW-DF2's lattice (a = 2.881 Å), and is 6.2 Å thick, with its lowest 50% of atoms held and Al and Ni outermost. In rev-vdW-DF2 it had the lowest surface energy of 8 endings of 5 low-index faces that aren't polar, each in its smallest cell, at chemical potentials midway between those of the film's equilibria with its two neighbouring solids. In rev-vdW-DF2's tests of this slab with Cl, CO and an adatom, a finer k-mesh than the energies' moved an energy of adsorption by up to 0.02 eV (1.2%), a wider cell (where the site was the same) by 0.01 eV (1.1%), and more held layers by 0.04 eV (2.9%), where the percentages are of those energies' mean size.", "method": "Plane-wave PAW DFT in our DFT code. rev-vdW-DF2 made the structures and vibrations, from starts that learned potentials proposed, and r²SCAN+rVV10, optB88-vdW and RPBE are single points on those structures. optB88-vdW is close kin to rev-vdW-DF2, so their agreement shows little. RPBE has no dispersion, so it binds large fragments too weakly, to the slab and to each other. A star marks what is adsorbed. Energies are electronic, with no zero-point energy unless they say so. PET-MAD ran with D3 dispersion. The slab is Al56Ni56, with its lowest 56 atoms held, in a cell of 1.64 nm² by 30 Å, with a dipole correction. Its k-mesh is 2×2 shifted for structures and 3×3 for energies, which are extrapolated from a Gaussian smearing of 0.2 eV. Each energy had a search for lower electronic states. rev-vdW-DF2's also tested for a magnet, and the other methods have spin only where it found one. In a bond or a structure the slab's atoms are marked (s) and the layer's (l), and z is from the slab's highest atom under the layer alone. Atoms count as bonded within 1.22 times the sum of their covalent radii plus 0.1 Å, and hollows of different stacking aren't told apart. Wavenumbers are with the slab held still, so by the reduced mass the stretch of a bond to one of its atoms is too low, by up to about half where that atom is much the lighter. The layer is held still too, so the stretch of a heavy atom's bond to one of its light atoms can be several times too low. The layer's copies are spectators, and whatever the equation names is added to them. Every structure has that same count, which stay whole on the slab but are arranged anew, and its energy is taken against the layer alone, as its own search arranged it, which needn't be the lowest way. What is added can squeeze the spectators into the rest of a small cell, which can cost more than on a wide face at this coverage. Only a metal atom that is added, bare or in a complex, may bond to spectators, and not if one of its ligands is their like. Any other bond to one counts as another species, and so as another step. Whether such a layer would form, or last at a process's temperature, isn't tested here. Each reactant and product is at its lowest found, in a cell of its own with the whole layer. But Al(CH3CH(CH2)CH3)3* was sought by landing the free molecule, so a lower form may lie behind a barrier. A path may pass through such a form, and the values still count from the given one.", "the_layer_alone_in_rev-vdW-DF2": {"copies_by_their_bonds": {"C to 1 Al; C to 1 Al and 1 Ni; C to 1 Ni (×3)": 1, "C to 1 Al; C to 1 Ni": 1, "C to 1 Al": 1, "C to 1 Al; C to 1 Al and 1 Ni (×2); C to 1 Ni (×2)": 1, "C to 1 Al (×2); C to 1 Ni": 1}}, "search": "The learned potential PET-MAD began 18 scans and 40 guesses with the bonds half made, tried tops in 64 further arrangements of the spectators, and refined the lowest. DFT tried 2 of its lowest paths, and a lower one may exist. Moves between sites, of the spectators too, are taken to be faster than the step.", "known_errors": ["Against 15 barriers of small molecules on Ru, Rh, Ir and NiAl, derived from measurements (three are those of functionals that match molecular beams, one of them RPBE), the mean absolute error was 0.41 eV (46% of the mean size) in rev-vdW-DF2, 0.50 (55%) in r²SCAN+rVV10, 0.35 (39%) in optB88-vdW and 0.16 (18%) in RPBE. On average rev-vdW-DF2 put the 7 from the gas 0.56 eV (77%) too low, the 5 splittings on the surface 0.29 eV (31%) too low and the 3 recombinations 0.28 eV (22%) too high. In rev-vdW-DF2, 29 differences between them of over 0.2 eV (0.87 on average) were 58% off, and 86% had the right sign. So rev-vdW-DF2 missed our pass mark (0.2 eV and 25%, with differences under 50% off and 85% right in sign). RPBE met it. Trends between faces are barely tested. No measured case had a halogen, a precursor or a large ligand, or was on Mo or a silicide.", "In all 26 whole reactions that were checked against tabulated enthalpies (of metal halides, carbonyls and RuO₄), all four methods put the way from the gaseous precursor to the film too far uphill, by a mean 1.6 to 1.9 eV a molecule (47% to 57% of the mean size). Their spread doesn't show this error, and how it's shared among the steps is unknown.", "That check is of clean faces. Among spectators only two values were checked, water's binding among O on Ru and CO's barrier to burning among O on Rh (with 0.44 of a layer, against the measured 0.5), and the mean absolute error was 0.18 eV (20% of the mean size) in rev-vdW-DF2, 0.33 (37%) in r²SCAN+rVV10, 0.18 (21%) in optB88-vdW and 0.27 (30%) in RPBE. These are too few for a pass.", "A lower arrangement may exist. A fragment that is no step's reactant has seldom had such a start.", "Of 161 random states and tops on covered faces, a search twice as long from another seed found one lower by over 0.1 eV for 29 (18%), by 1.12 eV at most, and only a higher one for 25. It found one for 1 of the 2 that had none.", "In 14 random cases with no spin in the narrower cells, VASP's r²SCAN+rVV10 gave the saddles' heights over their two ends within 0.008 eV of this program's on average (1.0% of their mean size), and 0.04 eV at worst."], "outcome": "On the lowest proposed path DFT couldn't converge this step's saddle, so the barrier is only an estimate, which may be too high or too low. The top is no stationary point: DFT relaxed it with its reacting coordinates held where PET-MAD's path was highest, and with springs on any other bond within the adsorbate that was about to part. Its distances from the slab were held too, as a first relaxation slid away from that point or was otherwise unsound. ", "top_above_the_reactants_eV": {"clean": {"rev-vdW-DF2": 0.08, "r²SCAN+rVV10": 0.05, "optB88-vdW": 0.13, "RPBE": 0.24}}, "top_above_the_free_molecule_eV": {"clean": {"rev-vdW-DF2": -1.17, "r²SCAN+rVV10": -1.33, "optB88-vdW": -1.23, "RPBE": 0.86}}, "in_rev-vdW-DF2": {"apart": {"Al(CH3CH(CH2)CH3)3*": "it lies clear of the slab"}, "at_the_top": {"bonds_to_the_slab_Å": {"C2–Al(s)": [2.16]}, "own_bonds_Å": {"C2–C5": 1.54, "C5–C7": 1.53, "C5–C11": 1.53, "Al1–C15": 1.97, "C15–C18": 1.54, "C18–C20": 1.53, "C18–C24": 1.53, "Al1–C28": 2.0, "C28–C31": 1.54, "C31–C33": 1.53, "C31–C37": 1.53}, "bader_charge_e": -0.09, "bader_charges_e": {"Al1": 1.88, "C2": -0.55, "C5": 0.06, "C7": 0.01, "C11": -0.0, "C15": -0.69, "C18": 0.08, "C20": 0.02, "C24": 0.01, "C28": -0.66, "C31": 0.09, "C33": 0.01, "C37": 0.03}, "work_function_eV": {"the_layer_alone": 3.74, "with_it": 3.06}, "wavenumbers_cm-1": "58i 42 46 52 60 68 75 89 98 103 109 127 131 158 161 177 188 215 224 246 251 274 291 294 327 339 361 367 369 406 436 441 476 521 534 591 598 647 676 788 792 803 884 894 896 899 931 939 941 945 946 954 992 996 1011 1021 1023 1082 1134 1151 1152 1155 1160 1172 1184 1184 1279 1281 1288 1312 1313 1324 1344 1349 1351 1362 1362 1368 1378 1391 1395 1405 1427 1430 1431 1435 1439 1440 1446 1447 1449 1454 1457 2812 2865 2876 2887 2888 2898 2899 2902 2904 2906 2926 2937 2943 2960 2968 2972 2979 2986 2994 2995 3004 3005 3006 3009 3011 3029 3064", "to_the_nearest_spectators_Å": ["H4–H(l) 1.83", "H8–H(l) 1.93", "H9–H(l) 2.01"]}}, "notes": ["Al(CH3CH(CH2)CH3)3* is bound differently on the clean face (Al to 2 Al and 2 Ni; C to 1 Al), so the two faces' values are of unlike states.", "The two faces' tops are bound in unlike ways, so their difference includes a change of path.", "In RPBE the reactant lies above the free molecule at this structure, so barriers and rates from that state mean little there."], "doubts": ["Some of these results are doubtful; see the notes after them."], "notes_on_the_results": {"doubts": ["In rev-vdW-DF2 3 of 5 starts of Al(CH3CH(CH2)CH3)3* on the clean face didn't stay as they were. The lowest of those became Al(CH3CH(CH2)CH3)2* + CH3CH(CH2)CH3*, 0.05 eV below the given state, which may be short-lived."]}, "run_times": ["a search for a fragment's layers with the learned potential PET-MAD (256 atoms): 5,318 s on 16 vCPUs (AMD EPYC).", "anneals by molecular dynamics, and relaxations with a learned potential, and not DFT (192 atoms): 163 s on one shared H100.", "relaxations with a learned potential, and not DFT (192 atoms): 3 s on one shared H100.", "rev-vdW-DF2 relaxation of a slab in our DFT code, 4 runs (192 atoms): 376 to 688 s each on 16 vCPUs (AMD EPYC).", "rev-vdW-DF2 single point on a slab in our DFT code, with a search for lower electronic states, 3 runs (192 atoms): 97 to 718 s each on 16 vCPUs (AMD EPYC).", "a search for a fragment's poses with the learned potential PET-MAD (152 atoms): 2,747 s on 16 vCPUs (AMD EPYC).", "a search for a step's saddles with the learned potential PET-MAD, 2 runs (152 to 232 atoms): 1,728 to 6,717 s each on 16 vCPUs (AMD EPYC, Intel Xeon).", "a search for a fragment's poses among spectators with the learned potential PET-MAD (232 atoms): 2,627 s on 16 vCPUs (Intel Xeon).", "rev-vdW-DF2 search for a saddle and its ends in our DFT code, with the learned potential PET-MAD choosing the steps, 2 runs (232 atoms): 2,873 to 4,908 s each on 16 vCPUs (AMD EPYC).", "r²SCAN+rVV10 single point on a slab in our DFT code, with a search for lower electronic states (192 atoms): 483 s on 16 vCPUs (AMD EPYC).", "optB88-vdW single point on a slab in our DFT code, with a search for lower electronic states (192 atoms): 116 s on 16 vCPUs (AMD EPYC).", "RPBE single point on a slab in our DFT code, with a search for lower electronic states (192 atoms): 221 s on 16 vCPUs (Intel Xeon).", "rev-vdW-DF2 relaxation of a held top in our DFT code, with the learned potential PET-MAD choosing the steps, 2 runs (232 atoms): 201 to 365 s each on 16 vCPUs (AMD EPYC, Intel Xeon).", "rev-vdW-DF2 single point on a slab in our DFT code, with a search for lower electronic states (232 atoms): 548 s on 32 vCPUs (AMD EPYC).", "r²SCAN+rVV10 single point on a slab in our DFT code, with a search for lower electronic states (232 atoms): 205 s on 32 vCPUs (AMD EPYC).", "optB88-vdW single point on a slab in our DFT code, with a search for lower electronic states (232 atoms): 75 s on 32 vCPUs (AMD EPYC).", "RPBE single point on a slab in our DFT code, with a search for lower electronic states (232 atoms): 52 s on 32 vCPUs (AMD EPYC).", "rev-vdW-DF2 force constants of an adsorbate by finite differences in our DFT code, 7 runs (232 atoms): 1,365 to 4,132 s each on 16 vCPUs (AMD EPYC, Intel Xeon)."]}